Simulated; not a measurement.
{"formula": "HfCo4Zn", "space_group": "F-43m", "property": "magnetic ground state among collinear orders", "method": {"name": "r²SCAN", "program": "dft", "known_error": "On metals of V to Ni other than oxides and halides in our tests, it told rightly whether a magnet has a net moment or is an antiferromagnet in 82 of 96, made strong magnets' net moments 14% too large on average, and gave moments to 13 of 22 that have no magnetic order. Its competing phases and elements may have used any of our builds. Put on one zero, their energies agreed within 0.13 meV per atom in nine of ten, but about one magnetic run in fifty ended in another state."}, "notes": ["The moments are spins alone, and a site's is that within a sphere whose radius is about 0.4 of its atom's shortest bond.", "The values with spin–orbit coupling rest on a further run, with no atom moved and the spins started along c. All the others leave it out.", "Moments that are too large can reverse the polarisation's sign, as they do in iron.", "r²SCAN puts the magnetic metals Cr, Fe and Co too low in energy beside many of their compounds, so one that has been made can seem unstable, most of all where that element is among its competing phases.", "In our tests r²SCAN made most magnetic metals' net moments too large, a few by over half. A weak moment can be several times too large, and even a large one may not be real."], "caution": "Some of these results are doubtful; see the notes after them.", "structure": {"cell": {"a": 6.747}, "sites": [["Hf", "4a", 0, 0, 0], ["Co", "16e", 0.6253, 0.6253, 0.6253], ["Zn", "4c", 0.25, 0.25, 0.25]], "relaxed_in": "r²SCAN", "starting_structure": "a calculated one from the Open Quantum Materials Database"}, "values": {"magnetic_order": "ferromagnetic", "kind_of_order_is_decided_in_this_method": true, "net_moment_μB_per_formula_unit": 5.66, "magnetisation_T": 0.86, "site_moments_μB": {"Hf": -0.33, "Co": 1.67, "Zn": -0.04}, "spin_polarisation_at_fermi_level_percent": -65, "with_spin_orbit": {"sizes_of_spin_moments_μB": {"Hf": 0.34, "Co": 1.59}, "net_spin_moment_μB_per_formula_unit": 5.28}, "without_it_on_the_same_k_points": {"sizes_of_spin_moments_μB": {"Hf": 0.34, "Co": 1.59}, "net_spin_moment_μB_per_formula_unit": 5.27}, "list_of_orders": [{"order": "parallel spins", "energy_meV_per_magnetic_atom": 0}, {"order": "spins opposed in 1/4 of the Co–Co pairs at 2.39 Å and half at 4.13 Å", "energy_meV_per_magnetic_atom": 63}, {"order": "spins opposed in 1/3 of the Co–Co pairs at 2.39 Å and 2/3 at 4.13 Å", "energy_meV_per_magnetic_atom": 82}, {"order": "spins opposed in 2/3 of the Co–Co pairs at 2.39 Å and 2/3 at 4.13 Å (1.0 μB on Co)", "energy_meV_per_magnetic_atom": 188}]}, "ground_state": {"method": "r²SCAN", "program": "dft", "energy_above_hull_meV_per_atom": 9}, "notes_on_the_results": {"notes": ["By their coarse meshes of k-points, the list's energies can be several meV off.", "The polarisation is averaged over about 0.1 eV, and is negative since it favours the minority spin.", "The opposed moments on Hf are too small to count in the order's name, and over 0.5 μB they would make it ferrimagnetic.", "This is the lowest state found from nine collinear starts. The list's distances and energies, per Co, are from rougher runs with fewer k-points, on the structure relaxed from parallel spins. With the two compared states relaxed and with the full k-points, the best other state lies 57 meV per Co higher. The list leaves out further states, from +91 up."]}}